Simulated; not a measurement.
{"formula": "La2Ru", "space_group": "P4_2/mnm", "property": "Mössbauer parameters", "of": {"nucleus": "99Ru"}, "method": {"name": "r²SCAN", "program": "dft", "known_error": "In our tests its isomer shifts missed 11 measured ones by 0.06 mm/s on average, of a range of 1.9."}, "notes": ["The parameters are for atoms at rest. Velocities are for the γ ray of 89.4 keV. The coupling is eQVzz, for the excited level's tabulated quadrupole moment Q of +231 mb (Stone, IAEA, INDC(NDS)-0833, 2021).", "The isomer shift is against Ru metal, from the density at the nucleus by a straight line that is fitted to the measured shifts of 11 sites. Four of those are complex ions, which we calculated in salts of our own choice. We haven't compared this nucleus's calculated couplings with measured ones."], "caution": "The crystal's structure or ground state is in some doubt; see the notes after the results.", "values": {"sites": {"Ru": {"isomer_shift_mm_per_s": 0.33, "quadrupole_coupling_mm_per_s": -0.17, "Vzz_1e21_V_per_m2": -2.16, "asymmetry": 0.51, "Vzz_axis": "at right angles to c"}}}, "structure": {"cell": {"a": 6.719, "c": 4.264}, "sites": [["La", "4f", 0.3017, 0.3017, 0], ["Ru", "2a", 0, 0, 0]], "relaxed_in": "r²SCAN", "starting_structure": "a calculated one from the Alexandria database"}, "ground_state": {"method": "r²SCAN", "program": "dft", "energy_above_hull_meV_per_atom": 36, "magnetic_order": "none"}, "notes_on_the_results": {"notes": ["By Löwdin's projections, Ru's d orbitals hold 7.61 electrons, and dxy + dx²−y² − (dxz + dyz)/2 − dz² is −0.02, with z along the axis of Vzz. These counts move charge from anions to cations, so they compare only between sites with like neighbours, and to about 0.03 electron. A positive imbalance makes Vzz more positive, but uneven p orbitals, which aren't counted, often outweigh it.", "The remaining notes are on the crystal's structure and ground state.", "The crystal's relaxation began in space group Pnnm with 6 atoms in the primitive cell, and ended within 0.03 Å of the higher symmetry of space group P4_2/mnm.", "The crystal lies 36 meV per atom above another structure of this formula, one from OQMD in space group Pnma."]}, "run_times": {"this_property": ["r²SCAN single point with electric field gradients (6 atoms, 2,016 k-points): 13 s on 16 vCPUs (AMD EPYC).", "r²SCAN single point with electric field gradients (6 atoms, 980 k-points): 37 s on 4 vCPUs (Intel Xeon).", "r²SCAN single point (6 atoms, 448 k-points): 35 s on 4 vCPUs (Intel Xeon).", "Together these used 8.3 vCPU-minutes."]}}